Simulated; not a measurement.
{"material": "amorphous As₃₁Ge₇Se₆₂", "family": "selector and phase-change alloys", "design": {"base": "Se", "second": "Ge", "second_percent": 7, "third": "As", "third_percent": 31, "fourth": null, "fourth_percent": 0}, "nominal_atomic_percent": {"As": 31.0, "Ge": 7.0, "Se": 62.0}, "method": "A learned potential (a NEP) cooled 6 melts of about 100 atoms (starting temperature 1200 K) at 0.7 K/ps, under 0.3 GPa, and another, PET-MAD, annealed them. r²SCAN+rVV10 then relaxed each glass's atoms and volume at 0 K. The melts were cooled under a load, which was chosen to bring six trial glasses near their measured densities. So fast a quench leaves more disorder than a real glass has, and the composition may really crystallise or unmix. VASP then calculated the cells in r²SCAN+rVV10 at one k-point, without spin. A cell counts as relaxed if no force is over 0.15 eV/Å. A learned potential proposes how the ions follow a strain or a field, and directions in which it slides are pinned. That can leave one cell's modulus a fifth too high. The moduli are Voigt's averages, an upper bound. Neighbours are counted within 0.4 Å of the sum of their covalent radii but not across four-membered rings, and their means are over the atoms. The mean bond length averages each kind of bond's median. The formation energy is from the elements' crystals and molecules, whose runs had their own cutoff and k-meshes, with no correction. The electrons' responses are plain r²SCAN's. The spectrum is of independent electrons on a finer mesh, with the empty bands raised by HSE06's shift. Tauc's line is fitted where α is 100,000 to 400,000 per cm. The index is at 1550 nm, from that spectrum alone. The index leaves out the defects' absorption, below the Tauc gap or under 0.25 eV in r²SCAN. A nearly gapless cell's index can be a fifth from the others'.", "check_against_measurements": {"summary": "Against measurements on chalcogenide films and glasses, this method's mean error, and its root-mean-square error in a change, were: density 3% low and 4% (32 cases, and 1 with no value); Young's modulus 14% low and 20% (32 cases); index 7% high and 11% (18 cases); dielectric constant κ 4% high and 24% (8 cases, and 2 with no value); Tauc gap 22% low and 29% (27 cases). Over amorphous materials of all sorts, they were 1% high and 2% for 50 bond lengths, and 1% high and 13% for 53 coordination numbers. Between like materials the Tauc gap did no better than predicting no change. There were too few cases to judge dielectric constant κ. No formation energy or thermal conductivity was compared.", "properties": {"density": {"bar": "met", "least_change_taken_as_resolved": "10%"}, "Young's modulus": {"bar": "missed, with an error in a change of 20%, against a bar of 13% and 44% for predicting no change", "least_change_taken_as_resolved": "22%"}, "refractive index": {"bar": "missed, with an error in a change of 11%, against a bar of 3.5% and 22% for predicting no change", "least_change_taken_as_resolved": "13%"}, "mean bond length": {"bar": "missed, with an error in a change of 2.7% among films, against a bar of 2% and 22% for predicting no change", "least_change_taken_as_resolved": "4%"}, "mean coordination number": {"bar": "missed, with an error in a change of 13% (15% among films), against a bar of 10% and 69% for predicting no change", "least_change_taken_as_resolved": "17%"}}, "failed": {"Tauc gap, between like materials": "an error in a change of 29%, against a bar of 9% and 24% for predicting no change"}}, "remarks": ["Tauc's line is fitted to the cells' mean r²SCAN spectrum of independent electrons, raised by that much, where α is 100,000 to 400,000 cm⁻¹."], "density_g_per_cm3": {"mean": 4.287, "standard_error": 0.037, "cells": 6}, "youngs_modulus_gpa": {"mean": 13.019, "standard_error": 0.308, "cells": 6}, "refractive_index": {"mean": 2.692, "standard_error": 0.034, "cells": 4}, "static_dielectric_constant": {"mean": 9.722, "standard_error": 0.296, "cells": 3}, "tauc_gap_ev": {"mean": 1.73, "standard_error": 0.069, "cells": 4}, "mean_coordination": {"mean": 2.453, "standard_error": 0.003, "cells": 6}, "mean_bond_length_angstrom": {"mean": 2.414, "standard_error": 0.001, "cells": 6}, "formation_energy_ev_per_atom": {"mean": -0.068, "standard_error": 0.003, "cells": 6}, "reuss_lower_bound_on_youngs_modulus_gpa": 10.458, "neighbours": {"As": {"As": {"number": 0.215, "median_distance_angstrom": 2.509}, "Se": {"number": 2.79, "median_distance_angstrom": 2.425}}, "Ge": {"As": {"number": 0.024, "median_distance_angstrom": 2.443}, "Se": {"number": 3.976, "median_distance_angstrom": 2.379}}, "Se": {"As": {"number": 1.395, "median_distance_angstrom": 2.425}, "Ge": {"number": 0.449, "median_distance_angstrom": 2.379}, "Se": {"number": 0.156, "median_distance_angstrom": 2.357}}}, "spectrum": {"note": "Near and below the gap it includes the defect states that so fast a quench leaves.", "photon_energy_ev": [0.7, 1.2, 1.7, 2.2, 2.7, 3.2, 3.7, 4.2, 4.7], "epsilon_2": [1.374, 0.454, 0.331, 1.76, 4.463, 7.038, 8.191, 8.829, 8.914]}, "notes_on_the_results": {"remarks": ["Cell 3 gave no response to a field. Its gap in r²SCAN is under 0.25 eV, which is too narrow for a finite field.", "HSE06's highest filled and lowest empty levels at Γ, which may be a defect's, lie 1.72, 1.25, 0.14, 1.76 eV apart in the cells. It puts the six levels on each side of the gap 0.51 eV further apart, on average, than r²SCAN does.", "The cells' own indices are 2.701, 2.725, 2.594, 2.748, and those cells' mean density is 4.291 g/cm³."]}, "run_times": ["melt and quench on a learned NEP in LAMMPS, and an anneal on PET-MAD-S 1.6, 6 runs (97 to 103 atoms): 962 to 1,204 s each on 4 vCPUs (AMD EPYC).", "r²SCAN+rVV10 relaxation in VASP, 6 runs (97 to 103 atoms): 338 to 2,059 s each on 16 vCPUs (AMD EPYC, Intel Xeon).", "r²SCAN response to a field in VASP, 3 runs (97 to 103 atoms): 1,924 to 2,221 s each on 16 vCPUs (AMD EPYC).", "r²SCAN+rVV10 force constants in VASP, 3 runs (97 to 103 atoms): 623 to 810 s each on 16 vCPUs (AMD EPYC).", "r²SCAN+rVV10 elastic constants in VASP, 6 runs (97 to 103 atoms): 847 to 1,156 s each on 16 vCPUs (AMD EPYC, Intel Xeon).", "HSE06 levels in VASP, 4 runs (97 to 103 atoms): 161 to 304 s each on 16 vCPUs (AMD EPYC, Intel Xeon).", "r²SCAN optical spectrum in VASP, 4 runs (97 to 103 atoms): 365 to 604 s each on 16 vCPUs (AMD EPYC, Intel Xeon).", "r²SCAN response to a field in VASP, with no result: 161 s on 16 vCPUs (AMD EPYC)."]}